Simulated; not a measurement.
{"material": "amorphous Sb₃₆Ge₃₄Te₃₀", "nominal_atomic_percent": {"Ge": 34.0, "Sb": 36.0, "Te": 30.0}, "how_its_cells_were_made": "A learned potential (a NEP) cooled 6 melts of about 100 atoms (starting temperature 1200 K) at 0.7 K/ps, under 0.3 GPa, and another, PET-MAD, annealed them. VASP, in r²SCAN+rVV10 without spin, then relaxed each glass's atoms and volume at 0 K. The melts were cooled under a load, which was chosen to bring six trial glasses near their measured densities. So fast a quench leaves more disorder than a real glass has, and the composition may really crystallise or unmix.", "cells": 6, "density": {"method": "The volume that VASP's r²SCAN+rVV10 gave after the learned potential's quench.", "known_error": "It was about 4% under the measured density in 32 chalcogenide glasses and films.", "g_per_cm3": 5.79}, "thermal_conductivity": {"method": "Calculated by the harmonic theory of Allen and Feldman, in r²SCAN+rVV10 without spin, by our plane-wave PAW DFT code. That relaxed each cell's atoms again at its volume, to 0.003 eV/Å, and found its force constants by perturbation theory, at 300 eV and Γ. They were interpolated to 4×4×4 wavevectors. The long-ranged forces of the Born charges are left out in every cell, where the filled and empty levels at that k-point, which may be a defect's, lie within 0.5 eV, and the levels there are smeared by 0.05 eV. A mode's diffusivity sums its couplings to the others by the heat flux, and we gave that sum's delta function a Gaussian's standard deviation of 0.32 to 0.34 meV, which is four spacings of the lower half of the modes. The modes have Bose–Einstein statistics, and the structure is frozen at every temperature. Anharmonicity, the long free paths of sound waves, any electrons' heat and a film's interfaces are left out.", "known_error": "It usually reads low, and it failed its check on changes. For about 35 chalcogenide glasses and films at room temperature, it gave a median of about 0.75 of the measured value, and 0.6 to 1.15 for eight in ten. Most bulk selenides read about 0.7, as did Ge₂Sb₂Te₅, the best-measured film, while one laboratory's films and two Te-rich glasses mostly read high. It followed the changes among bulk Ge–Ga–Se glasses, but among like tellurides it did worse than assuming none. Other temperatures are unchecked, and many such glasses soften or crystallise below 600 K.", "numerical_tests": "In tests on about ten chalcogenide cells, another k-point moved the value at 300 K by up to 4%, and the recommended 500 eV by about 1% at most. Leaving out the Born charges' forces lowered it by 2 to 6%. VASP's force constants, with our own sum, gave 7% more in one cell. Twice the atoms moved GeSe₂'s by −1 ± 3%.", "at_300_k_w_per_m_k": 0.167, "its_standard_error_over_the_cells": 0.004, "by_cell_at_300_k_w_per_m_k": {"1": 0.172, "2": 0.161, "3": 0.159, "4": 0.157, "5": 0.185, "6": 0.169}, "thermal_diffusivity_at_300_k_mm2_per_s": 0.128, "by_temperature_w_per_m_k": {"100 K": 0.156, "150 K": 0.163, "200 K": 0.165, "250 K": 0.166, "300 K": 0.167, "400 K": 0.168, "500 K": 0.168, "600 K": 0.168}}, "minimum_thermal_conductivity": {"method": "Cahill and Pohl's formula, for comparison, with the speeds of sound from Voigt's averages of VASP's r²SCAN+rVV10 elastic constants. For those a learned potential proposed how the ions follow a strain.", "known_error": "It reads high. For about 35 chalcogenides, the value at 300 K was a median 1.3 times the measured one, and 1.1 to 2.1 for eight in ten. Such cells' Young's moduli average about 14% under the measured ones, so the speeds are probably a little low.", "longitudinal_and_transverse_speeds_km_per_s": [2.75, 1.54], "at_300_k_w_per_m_k": 0.33, "at_high_temperature_w_per_m_k": 0.33}, "thermodynamics": {"method": "Our harmonic sums over the same r²SCAN+rVV10 modes of our DFT code, at constant volume.", "known_error": "They weren't checked against measurements. They leave out anharmonicity, expansion, the glass transition and the configurational entropy.", "heat_capacity_j_per_g_k": {"100 K": 0.182, "150 K": 0.207, "200 K": 0.217, "250 K": 0.223, "300 K": 0.226, "400 K": 0.229, "500 K": 0.231, "600 K": 0.232}, "vibrational_entropy_at_300_k_j_per_k_and_mole_of_atoms": 45.2, "zero_point_energy_mev_per_atom": 21.3}, "vibrations": {"method": "Our sums over the same harmonic r²SCAN+rVV10 modes and Allen–Feldman diffusivities of our DFT code, with the cells pooled. A participation ratio is 1 where all atoms share a mode's energy equally.", "known_error": "They weren't checked against measurements. In four cells of various glasses, VASP's wavenumbers agreed within about 5 cm⁻¹ (root mean square). So small a cell describes the lowest band poorly, and overstates a localised mode's participation ratio.", "columns": ["per cent of the modes", "their mean diffusivity in mm²/s", "per cent of the conductivity at 300 K", "their mean participation ratio at Γ"], "by_wavenumber_per_cm": {"0 to 20": [1.7, 0.66, 9.1, 0.29], "20 to 40": [9.4, 0.319, 24.1, 0.44], "40 to 60": [15.0, 0.225, 27.3, 0.49], "60 to 80": [15.1, 0.171, 20.7, 0.49], "80 to 100": [8.7, 0.107, 7.4, 0.35], "100 to 120": [6.0, 0.06, 2.9, 0.23], "120 to 140": [7.7, 0.049, 2.9, 0.23], "140 to 160": [9.8, 0.038, 2.9, 0.22], "160 to 180": [7.1, 0.023, 1.3, 0.15], "180 to 200": [6.2, 0.014, 0.7, 0.09], "200 to 220": [6.0, 0.011, 0.5, 0.08], "220 to 240": [3.8, 0.007, 0.2, 0.06], "240 to 260": [2.3, 0.003, 0.1, 0.04], "260 to 280": [1.1, 0.001, 0.0, 0.03], "280 to 300": [0.1, 0.0, 0.0, 0.02]}}, "run_times": ["r²SCAN+rVV10 relaxation, perturbation theory and Allen–Feldman sums in our DFT code, 6 runs (100 atoms): 944 to 1,135 s each on 16 vCPUs (AMD EPYC)."]}